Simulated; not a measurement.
{"formula": "NdCr2Si2", "space_group": "I4/mmm", "property": "Bader charges", "method": {"name": "r²SCAN, with Bader's analysis of the density", "program": "our DFT code", "known_error": "In our tests on ten compounds of lanthanides with 4f in the core, our DFT code's charge on the lanthanide was 0.03 to 0.08 e higher than VASP's, and no other element's differed by more."}, "notes": ["A Bader charge is not an oxidation state: in a salt it's usually smaller, and in an alloy it also counts how the atoms share the space.", "Our own script averages the atoms' charges, and gives any maximum of the density on a bond between two like atoms of a non-metal or metalloid to those atoms.", "Electrons between the atoms, as in an electride, count as an atom's unless the density has a maximum there.", "The remaining notes are on the crystal's structure and ground state.", "Nd is calculated as trivalent, with its 4f electrons held in the core, so their moment and levels are left out. Its PAW file is pslibrary's, regenerated with an added f projector that was set by agreement with VASP.", "r²SCAN can give a metal moments that are too large, or that the real one lacks, and can choose the wrong order.", "r²SCAN's large moments on Cr made several metals' volumes over 5% too large in our tests."], "values": {"mean_charges_e": {"Nd": 1.48, "Cr": 0.46, "Si": -1.2}, "mean_basin_volumes_Å3": {"Nd": 19.4, "Cr": 13.9, "Si": 21.3}}, "structure": {"cell": {"a": 4.082, "c": 10.768}, "sites": [["Nd", "2a", 0, 0, 0], ["Cr", "4d", 0, 0.5, 0.25], ["Si", "4e", 0, 0, 0.3865]], "relaxed_in": "r²SCAN", "starting_structure": "a calculated one from the Materials Project"}, "ground_state": {"method": "r²SCAN", "program": "our DFT code", "energy_above_hull_meV_per_atom": 0, "magnetic_order_without_4f_moments": "antiferromagnetic"}, "run_times": {"this_property": ["Our DFT code, r²SCAN single point with Bader charges (5 atoms, 972 k-points, spin-polarised): 43 s on 4 vCPUs (AMD EPYC)."]}}